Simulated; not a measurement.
{"formula": "YNiB4", "space_group": "Pbam", "property": "plasma frequency and Fermi velocity", "method": {"name": "r²SCAN", "program": "The DFT code and BoltzTraP2 26.3.1", "known_error": "In our tests on 28 metals, its plasma frequencies missed the measured ones by 13% in the median and were mostly too high, most of all in the magnets Fe and FeSn, at 1.7 and 2.6 times the measured."}, "notes": ["BoltzTraP2 interpolated the bands from 1078 irreducible k-points. The sums over the Fermi surface are at 300 K, without spin–orbit coupling. The plasma frequency is Drude's, unscreened. All electrons are taken to have one mean free path λ, which isn't calculated. Correlations that make electrons heavier are left out."], "caution": "The crystal's structure or ground state is in some doubt; see the notes after the results.", "values": {"plasma_frequency_eV": 3.16, "rms_fermi_velocity_1e5_m_per_s": 3.63, "resistivity_times_mean_free_path_1e-16_ohm_m2": 18.9, "lowest_plasma_frequency_eV": 2.19, "highest_plasma_frequency_eV": 4.07, "resistivity_times_mean_free_path_along_best_axis_1e-16_ohm_m2": 11.9, "resistivity_times_mean_free_path_along_worst_axis_1e-16_ohm_m2": 35.6}, "structure": {"cell": {"a": 5.903, "b": 11.448, "c": 3.413}, "sites": [["Y", "4g", 0.1268, 0.1503, 0], ["Ni", "4g", 0.133, 0.412, 0], ["B", "4h", 0.0216, 0.6903, 0.5], ["B", "4h", 0.1127, 0.5467, 0.5], ["B", "4h", 0.1388, 0.9667, 0.5], ["B", "4h", 0.2167, 0.8156, 0.5]], "relaxed_in": "r²SCAN", "starting_structure": "a guess, made by putting other elements into another crystal's structure, and relaxing or resizing it with learned potentials"}, "ground_state": {"method": "r²SCAN", "program": "dft", "energy_above_hull_meV_per_atom": 63, "magnetic_order": "none"}, "notes_on_the_results": {"notes": ["The plasma frequency is 4.07 eV along c, 2.94 along a and 2.19 along b, with a root mean square of 3.16. On their own k-mesh, these sums have 0.28 states per eV and atom at the Fermi level.", "The resistivity times λ is 11.9 × 10⁻¹⁶ Ω m² along c, 21.4 along a and 35.6 along b, with a harmonic mean of 18.9.", "The remaining notes are on the crystal's structure and ground state.", "The crystal lies 63 meV per atom above another structure of this formula, one from the Materials Project in space group I4/mmm."]}, "run_times": {"this_property": ["r²SCAN single point with band energies, 8 runs (24 atoms, 216 k-points): from 14 s (bands at 66 k-points) to 73 s (bands at 320 k-points) on 16 vCPUs, summing to 4.4 min.", "BoltzTraP2, band interpolation and Boltzmann transport, 4 runs (24 atoms): from 3 s (9 bands, 66 irreducible k-points) to 10 s (10 bands, 1,078 irreducible k-points) on 4 vCPUs (AMD EPYC), summing to 21 s.", "Together these used 72 vCPU-minutes."]}}